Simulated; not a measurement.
{"material": "amorphous Zn₅₅Ga₂₈Zr₁₇ oxide", "family": "amorphous oxide semiconductors", "design": {"base": "Zn", "second": "Ga", "second_percent": 28, "third": "Zr", "third_percent": 17, "fourth": null, "fourth_percent": 0}, "nominal_atomic_percent": {"Ga": 12.12, "O": 56.71, "Zn": 23.81, "Zr": 7.36}, "method": "The learned potential PET-MAD-S 1.6 cooled 6 melts of about 99 atoms (starting temperature 3000 to 3200 K) at 66 to 71 K/ps, with its pressure corrected to DFT's, to 45% of their starting temperature, and then to 300 K in a few ps. r²SCAN+rVV10 then relaxed each glass's atoms and volume at 0 K. Springs kept the hot anions from pairing. So fast a quench leaves more disorder than a real glass has, and the composition may really crystallise or unmix. VASP then calculated the cells in r²SCAN+rVV10 at one k-point, without spin. A cell counts as relaxed if no force is over 0.15 eV/Å. A learned potential proposes how the ions follow a strain or a field, and directions in which it slides are pinned. That can leave one cell's modulus a fifth too high. The moduli are Voigt's averages, an upper bound. Neighbours are counted within 1.32 times the cation's usual distance to its three nearest anions, and their means are over the cations. The mean bond length averages each kind of bond's median. The formation energy is from the elements' crystals and molecules, whose runs had their own cutoff and k-meshes, with no correction. The electrons' responses are plain r²SCAN's. ε∞ is from our DFT code, by perturbation theory on a 3×3×3 mesh, with the cells as VASP had relaxed them. The ions' part of κ is VASP's, with Born charges from a finite field at one k-point. The spectrum is VASP's, of independent electrons on a 3×3×3 mesh, with the empty bands raised by HSE06's shift. Tauc's line is fitted where α is 30,000 to 200,000 per cm, and no gap is given where it ends well below the cells' lowest transitions. The index is at 633 nm, from our DFT code's ε∞, with that spectrum's dispersion.", "check_against_measurements": {"summary": "Against measurements on dense films and bulk glasses of oxides and oxynitrides, this method's mean error, and its root-mean-square error in a change, were: density 1% low and 5% (45 cases); Young's modulus 18% low and 21% (29 cases); index 1% high and 3% (34 cases); dielectric constant κ 3% low and 37% (76 cases); Tauc gap 13% low and 23% (31 cases, and 1 with no value). Over amorphous materials of all sorts, they were 1% high and 2% for 50 bond lengths, and 1% high and 13% for 53 coordination numbers. No formation energy or thermal conductivity was compared. Those cases had ε∞ from VASP's finite field at one k-point, so the index and κ with our DFT code's ε∞ haven't been compared with measurements.", "properties": {"density": {"bar": "met", "least_change_taken_as_resolved": "12%"}, "Young's modulus": {"bar": "missed, with an error in a change of 21% (23% among films), against a bar of 11% and 64% for predicting no change", "least_change_taken_as_resolved": "26%"}, "refractive index": {"bar": "missed, with an error in a change of 4.1% among films, against a bar of 3.5% and 19% for predicting no change", "least_change_taken_as_resolved": "7%"}, "dielectric constant κ": {"bar": "missed, with an error in a change of 37% (45% among films), against a bar of 15% and 90% for predicting no change", "least_change_taken_as_resolved": "57%"}, "mean bond length": {"bar": "missed, with an error in a change of 2.7% among films, against a bar of 2% and 22% for predicting no change", "least_change_taken_as_resolved": "4%"}, "mean coordination number": {"bar": "missed, with an error in a change of 13% (15% among films), against a bar of 10% and 69% for predicting no change", "least_change_taken_as_resolved": "17%"}}}, "density_g_per_cm3": {"mean": 5.43, "standard_error": 0.059, "cells": 6}, "youngs_modulus_gpa": {"mean": 97.47, "standard_error": 6.083, "cells": 6}, "refractive_index": {"mean": 2.03, "standard_error": 0.01, "cells": 4}, "static_dielectric_constant": {"mean": 14.447, "standard_error": 0.536, "cells": 4}, "mean_coordination": {"mean": 4.597, "standard_error": 0.033, "cells": 6}, "mean_bond_length_angstrom": {"mean": 1.986, "standard_error": 0.004, "cells": 6}, "formation_energy_ev_per_atom": {"mean": -2.141, "standard_error": 0.008, "cells": 6}, "reuss_lower_bound_on_youngs_modulus_gpa": 88.248, "neighbours": {"Ga": {"O": {"number": 4.417, "median_distance_angstrom": 1.882}}, "O": {"Ga": {"number": 0.941, "median_distance_angstrom": 1.882}, "Zn": {"number": 1.778, "median_distance_angstrom": 1.985}, "Zr": {"number": 0.79, "median_distance_angstrom": 2.112}}, "Zn": {"O": {"number": 4.232, "median_distance_angstrom": 1.985}}, "Zr": {"O": {"number": 6.068, "median_distance_angstrom": 2.112}}}, "notes_on_the_results": {"remarks": ["HSE06's highest filled and lowest empty levels at Γ, which may be a defect's, lie 3.58, 3.39, 3.34, 3.32 eV apart in the cells. It puts the six levels on each side of the gap 1.28 eV further apart, on average, than r²SCAN does.", "No Tauc gap is given, since the fitted line ends below the cells' lowest transitions.", "The cells' own indices are 2.053, 2.017, 2.008, 2.040, and those cells' mean density is 5.371 g/cm³."]}, "run_times": ["r²SCAN response to a field in our DFT code, 4 runs (97 to 102 atoms): 27 to 29 s each on one H100."]}